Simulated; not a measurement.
{"formula": "LiAcOBr2", "space_group": "P4/nmm", "property": "relaxed structure and formation energy", "method": {"name": "r²SCAN", "program": "dft", "known_error": "On oxides and halides in our tests, it missed measured formation enthalpies by 0.07 eV per atom and volumes by 1% on average."}, "notes": ["A learned potential took the relaxation's first steps, and DFT finished it. No distortion of lower symmetry was looked for, except any that an order of spins or orbitals brings, so the crystal may be unstable against one.", "The values with spin–orbit coupling rest on a further run, with no atom moved. All the others leave it out.", "The hull is built from a list of measured and predicted phases of these elements, in the same method. Most of those were relaxed by a learned potential and then loosely by DFT, which in a few left the potential's cell as it was.", "A label such as Br1 counts that element's sites, in the structure's order.", "The formation energy is relative to bcc Li, fcc Ac, O₂ molecules and solid Br₂.", "Our list of phases has no other structure of this formula, so none was compared.", "Actinium has no stable isotope, so this crystal is radioactive.", "The gap in r²SCAN is typically 20 to 30% too narrow, by our tests.", "With spin–orbit coupling a gap in r²SCAN is usually too narrow, so it needn't be nearer the real one than the gap without."], "values": {"formation_energy_eV_per_atom": -2.649, "energy_above_hull_meV_per_atom": 33, "cohesive_energy_eV_per_atom": 4.77, "band_gap_eV": 4.65, "gap_is_direct": true, "least_direct_gap_eV": 4.65, "density_g_per_cm3": 5.78, "volume_Å3_per_atom": 23.55, "magnetic_order": "none", "formation_energy_with_spin_orbit_eV_per_atom": -2.644, "band_gap_with_spin_orbit_eV": 4.49, "least_direct_gap_with_spin_orbit_eV": 4.49, "dimensions_of_bonding": 3, "is_polar": false, "nearest_neighbours_Å": {"Ac–O": 2.47, "Li–Br": 2.53}, "neighbours": {"Li": "6 Br (1 at 2.53, 1 at 2.63 and 4 at 3.00 Å, the nearest two 180° apart) [LiBr₆ octahedron, uneven bonds, angles 86 to 94°]", "Ac": "4 O at 2.47 Å and 4 Br at 3.35 Å [1 more Br at 3.92 Å]", "O": "4 Ac at 2.47 Å", "Br1": "1 Li at 2.63 Å and 4 Ac at 3.35 Å", "Br2": "5 Li (1 at 2.53 and 4 at 3.00 Å)"}, "shortest_distances_of_other_pairs_Å": {"Li–Li": 3.78, "Ac–Ac": 3.94}, "lowest_mixture_of_other_formulas": [{"formula": "AcOBr", "space_group": "P4/nmm", "share_of_atoms": 0.6, "formation_energy_eV_per_atom": -3.309, "structure_is_from": "the Materials Project"}, {"formula": "LiBr", "space_group": "P6_3mc", "share_of_atoms": 0.4, "formation_energy_eV_per_atom": -1.743, "structure_is_from": "the Materials Project"}], "energy_above_that_mixture_meV_per_atom": 33}, "structure": {"origin_choice": 2, "cell": {"a": 4.229, "c": 13.166}, "sites": [["Li", "2c", 0.25, 0.25, 0.4123], ["Ac", "2c", 0.25, 0.25, 0.9025], ["O", "2a", 0.75, 0.25, 0], ["Br", "2c", 0.25, 0.25, 0.2129], ["Br", "2c", 0.25, 0.25, 0.6046]], "relaxed_in": "r²SCAN", "before_relaxation": {"source": "a calculated one from the Alexandria database", "space_group": "P4/nmm", "origin_choice": 2, "cell": {"a": 4.232, "c": 13.382}, "sites": [["Li", "2c", 0.25, 0.25, 0.4125], ["Ac", "2c", 0.25, 0.25, 0.9037], ["O", "2a", 0.75, 0.25, 0], ["Br", "2c", 0.25, 0.25, 0.2126], ["Br", "2c", 0.25, 0.25, 0.603]]}}, "notes_on_the_results": {"notes": ["Through its 6 Br, Li shares edges with 8 Li, and corners with 4 Li (Li–Br–Li 171°) and 4 Ac. Through its 4 O and 4 Br, Ac shares faces with 4 Ac, edges with 4 Ac, and corners with 4 Li and 4 Ac.", "The strongest bonds, judged by their lengths, form a three-dimensional network, which would be layers without the Li–Br bonds of 3.00 Å or more.", "The LiBr in the mixture lies 7 meV per atom below its usual form, which is in space group Fm-3m (COD 9008664).", "No moments survive from a start with parallel spins.", "The band gap is direct, at Γ."]}, "run_times": {"relaxation_and_ground_state": ["The learned potential PET-MAD, first guess at the structure, which DFT may not use (10 atoms): 11 s on 4 vCPUs (AMD EPYC).", "r²SCAN single point, 2 runs (10 atoms): 7 s (32 k-points) and 15 s (36 k-points, spin-polarised) on 4 vCPUs (Intel Xeon).", "r²SCAN relaxation (10 atoms, 36 k-points, 11 steps): 45 s on 4 vCPUs (Intel Xeon).", "r²SCAN relaxation (10 atoms, 243 k-points, 2 steps): 4 s on 16 vCPUs (AMD EPYC).", "r²SCAN single point with band energies, 2 runs (10 atoms, 36 k-points): 7 s (bands at 3 k-points) and 18 s (bands at 40 k-points) on 4 vCPUs (Intel Xeon).", "r²SCAN+SOC single point with band energies (10 atoms, 32 k-points, bands at 10 k-points): 61 s on 4 vCPUs (Intel Xeon).", "r²SCAN+SOC single point with band energies (10 atoms, 32 k-points, with a search for the band edges over many further k-points): 70 s on 16 vCPUs (Intel Xeon).", "Together these used 31 vCPU-minutes."]}}